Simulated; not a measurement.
{"formula": "CdAlSbTe", "space_group": "R3m", "property": "point defect", "of": {"defect": "F on Te's site"}, "method": {"name": "r²SCAN+rVV10 supercell at one k-point, searched from several starting structures in PBEsol, corrected for its size, and set against HSE06's band edges", "program": "VASP 6.6.1, with our DFT code for the band edges and the permittivity, and pydefect 0.10.1 for the correction", "known_error": "Twenty donors' levels were 0.15 eV from measured ones on average, but the seven deeper than 0.1 eV were 0.4 off and the worst 1.4; formation energies were 0.5 eV off for Schottky and Frenkel pairs, nearly all in halides, and a like calculation of neutral oxygen vacancies was 0.8 eV off."}, "notes": ["Charges from +1 to −3 were calculated, in a supercell of 48 atoms whose images lie 11.8 Å apart. There, at one mean-value k-point, away from Γ, VASP relaxed 19 defect structures with PBEsol, and then, with r²SCAN+rVV10, the best at each charge that the defect held. A relaxation stops, often at its first step in the second functional, once it is predicted to gain under 4 meV more in the first or 8 meV in the second, and that gain is counted. One that runs out of steps may have up to 50 meV left. The size correction (after Kumagai and Oba) uses a static permittivity of 11.0 to 11.6 by axis.", "F₂ is taken as no richer than at 1000 K and 1 bar, and all else is at 0 K.", "The remaining notes are on the crystal's structure and ground state.", "The gap in r²SCAN+rVV10 is typically 20 to 30% too narrow, by our tests.", "With spin–orbit coupling a gap in r²SCAN+rVV10 is usually too narrow, so it needn't be nearer the real one than the gap without."], "caution": "Some of these results are doubtful; see the notes after them.", "structure": {"cell": {"a": 4.44, "c": 22.177}, "sites": [["Cd", "3a", 0, 0, 0], ["Al", "3a", 0, 0, 0.4946], ["Sb", "3a", 0, 0, 0.1249], ["Te", "3a", 0, 0, 0.614]], "relaxed_in": "r²SCAN+rVV10", "starting_structure": "a calculated one from the Materials Project"}, "values": {"host_band_gap_eV": 1.78, "stable_charges": [1, -1], "transition_levels": [{"charges": "+1/-1", "above_valence_band_eV": 0.74, "below_conduction_band_eV": 1.03}], "formation_energy_with_fermi_level_at_valence_band_top_eV": {"+1": 1.11, "0": 2.13, "-1": 2.6, "-2": 4.6, "-3": 6.91}, "formation_energy_with_fermi_level_in_mid_gap_eV": 1.71, "growth_for_these_energies": {"favours_the_defect": "most", "chemical_potentials_from_elements_at_0_K_eV": {"F": -5.11, "Te": -1.03}, "in_equilibrium_with": ["the phases into which the crystal would decompose, in its place", "elemental Cd", "solid AlSb from the Materials Project", "solid CdTe from the Materials Project", "solid AlF₃ from the Materials Project", "solid CdSb from the Materials Project"]}, "capture_of_a_carrier": {"charge_before": 0, "captures": "hole", "zero_phonon_line_eV": 1.02, "relaxation_energy_eV": 0.75, "mean_phonon_energy_meV": 10, "huang_rhys_factor": 71.4, "classical_barrier_to_nonradiative_capture_eV": 0.02, "emission_peak_if_radiative_eV": null, "emission_width_at_300_K_eV": null}}, "ground_state": {"method": "r²SCAN+rVV10", "program": "our DFT code", "energy_above_hull_meV_per_atom": 15, "magnetic_order": "none"}, "notes_on_the_results": {"notes": ["Aligned by the mean electrostatic potential, HSE06's valence-band top lies 0.21 eV below r²SCAN+rVV10's, and its conduction-band bottom 0.07 eV above r²SCAN+rVV10's, whose gap is 1.49 eV with the supercell's settings. These values leave out spin–orbit coupling, which narrows the ground state's gap by 0.23 eV. Unless it is said below, a deep level stays put while those edges move, so its depth changes by that edge's shift.", "The level (+1/−1) takes more than one electron at once (negative U), and there the charge 0 lies 0.27 eV higher.", "At a charge of +1, it has 1 Al at 1.71 Å, where Te had 1 Al at 2.65 Å and 3 Cd at 2.82 Å (of which 3 Cd are now 3.39 to 3.52 Å away), and lies 0.8 Å off the site. At a charge of −1, it has 1 Al at 1.71 Å and 3 Cd at 2.85 to 2.97 Å, where Te had 1 Al at 2.65 Å and 3 Cd at 2.82 Å, and lies 1.1 Å off the site, and 3 Cd atoms have moved 0.8 Å towards the defect's site.", "At a charge of −3 it or the atoms near it can rearrange, but the best such structure that was found misses being stable by 0.75 eV where it comes nearest: it has 1 Al at 1.70 Å and 2 Cd at 2.85 Å, where Te had 1 Al at 2.65 Å and 3 Cd at 2.82 Å (of which 1 Cd is now 3.29 Å away), and lies 1.3 Å off the site, and 3 Cd atoms have moved 0.8 to 1.0 Å towards the defect's site.", "These energies put the crystal 15 meV per atom above its competing phases of other formulas, which is within the functional's error, so it is taken as level with them, which narrows the chemical potentials' range or fixes them.", "At a charge of 0 the defect can capture a hole from the valence-band top, which frees 1.02 eV. The atoms then move, by 16.2 amu^½ Å in mass-weighted distance, and give 0.75 eV to phonons, so the emission peaks at 0.27 eV. Of that relaxation, 0.04 eV is the correction for the cell's size, mostly for the ions' polarisation beyond it. The motion and its forces are only those within the cell. By the forces that set off that motion, the phonons' mean energy is 10 meV, and so the Huang–Rhys factor is 71. That makes the band 0.21 eV wide at half its height in the cold, and 0.47 eV at 300 K. The two states' parabolas cross 0.02 eV up, which is the classical barrier to capture without light. Any error in HSE06's gap passes into these energies. This capture is at the level (+1/0), 1.02 eV above the valence-band top and 0.76 eV below the conduction-band bottom. That isn't among the levels above, since the state at a charge of 0 misses being stable by 0.27 eV where it comes nearest. In that state, with one unpaired electron and 62% of the atoms' spin on two Cd and two Sb, it has 1 Al at 1.72 Å and 2 Cd at 2.84 to 2.94 Å, where Te had 1 Al at 2.65 Å and 3 Cd at 2.82 Å (of which 1 Cd is now 3.50 Å away), and lies 0.9 Å off the site, and 2 Cd atoms have moved 0.6 to 0.8 Å towards the defect's site. Stiff modes rule the phonons' mean energy, so the Huang–Rhys factor is a lower bound. By these energies so much of what the capture frees goes to phonons that it would hardly give light, so its peak and width are only for information. In our tests in GaN, this method's emission peaks were 0.15 to 0.9 eV too low.", "The size correction reaches 1.8 eV, so the energy at a charge of −3 is less sure. Only the nearest neighbours are listed, so longer bonds may be left out."]}, "run_times": {"this_property": ["Our DFT code, r²SCAN single point, 2 runs (4 atoms): 2 s (75 k-points) and 7 s (338 k-points) on 4 vCPUs.", "Our DFT code, r²SCAN single point with band energies, 3 runs (4 atoms): from 3 s (75 k-points, bands at 3 k-points) to 14 s (196 k-points, bands at 4 k-points) on 4 vCPUs (AMD EPYC), summing to 23 s.", "Our DFT code, HSE06 single point with band energies (4 atoms, 75 k-points, bands at 1 k-point): 25 s on 16 vCPUs (AMD EPYC).", "Our DFT code, r²SCAN DFPT Γ-point phonons, permittivity and Born charges with their ground state (4 atoms, 108 k-points, 432-point k-mesh for the density and further k-points of its own for the field's response): 3.5 min on 4 vCPUs (Intel Xeon).", "pydefect, finite-size charge corrections, 22 runs: 2 to 3 s each on 4 vCPUs, summing to 45 s.", "Its runs, timed or not, include those on the perfect crystal, and any on an element, but not those behind its hull of competing phases."]}}